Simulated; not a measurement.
{"formula": "CaGe2", "space_group": "P6_3mc", "property": "electron–phonon coupling and superconductivity", "method": {"name": "An attempt at harmonic phonons and their coupling to the electrons by linear response in r²SCAN, without spin–orbit coupling, and then at the isotropic Eliashberg equations, with an assumed μ* of 0.13, the conventional value (arXiv:cond-mat/9604124), which we take at the phonons' root mean square energy", "program": "dft"}, "notes": ["The DFT code relaxed the crystal again in r²SCAN, where its volume is the same. Linear response gave its harmonic phonons and their coupling to the electrons, on a mesh that stands for a supercell 12 Å wide. The electrons' smearing of 0.4 eV, with which the phonons were calculated, can hide a weak charge-density wave. For the sums over the Fermi surface, the phonons and their coupling were interpolated onto a much denser mesh."], "caution": "Some of these results are doubtful; see the notes after them.", "structure": {"cell": {"a": 4.001, "c": 10.151}, "sites": [["Ca", "2b", "1/3", "2/3", 0], ["Ge", "2a", 0, 0, 0.2077], ["Ge", "2b", "1/3", "2/3", 0.3123]], "relaxed_in": "r²SCAN", "starting_structure": "a calculated one from the Materials Project"}, "values": {"electron_phonon_coupling_lambda": null, "superconducting_temperature_K": null}, "ground_state": {"method": "r²SCAN", "program": "dft", "energy_above_hull_meV_per_atom": 0, "magnetic_order": "none"}, "notes_on_the_results": {"notes": ["No value is given. It is a semimetal or a poor metal, with a plasma energy of 1.5 eV in r²SCAN, whose few carriers depend too much on the functional and the mesh.", "The run's numbers follow all the same. They may be far off.", "Coupling: λ = 0.14, with 0.11 states per eV per atom at r²SCAN's Fermi level. The phonons that couple have a logarithmic mean of 15.9 meV and a root mean square of 20.2 meV, so λ⟨ω²⟩ = 58 meV². That product goes inversely as the mass of the atoms that move, so it weighs light atoms most, and compares the strength of scattering only between crystals of like masses. The highest phonon is 30.3 meV.", "Phonons under 19.0 meV give half of λ. By wavevector, the 13% of the zone that couples most strongly gives half. The three lowest of the 18 branches give 21%. By the atoms that move, Ca gives 0.04 and Ge gives 0.10.", "Transition: the isotropic Eliashberg equations give none down to 0.1 K with an assumed repulsion of μ* = 0.13, or even 0.10.", "The coupling makes the electrons 1 + λ = 1.14 times as heavy, and with that their heat capacity over the temperature is γ = 0.86 mJ/(mol K²) per formula unit. The bands alone give a plasma energy of E = 1.5 eV and a Fermi speed of v = 0.43 × 10⁶ m/s, in the mean over directions. With no isotropic transition, no gap, penetration depth or coherence length is given.", "With an eighth of the points on the mesh for the Fermi surface, λ comes out 5% lower. The full mesh's density of states is within 3% of the converged one. The phonons' own mesh wasn't refined. At q = (0.5, 0, 0) and q = (0.5, 0, 0.5) in the reciprocal axes of the cell that is given, where a distortion would double the primitive cell, the phonons are merely interpolated, so an instability there could be missed."], "on_the_method": {"known_error": "In our tests on 39 superconductors it gave 0.3 to 5.5 times the measured transition temperature, and typically 1.3 times, on 20 its λ was typically 1.5 times the value inferred from experiment, and a few metals that hardly superconduct, or don't, got transitions of up to 12 K. Those runs had passed the checks that this one failed."}}, "run_times": {"this_property": ["r²SCAN single point, 2 runs (6 atoms): 5 s (108 k-points) and 9 s (720 k-points) on 4 vCPUs (Intel Xeon).", "r²SCAN relaxation (6 atoms, 324 k-points, 2 steps): 9 s on 4 vCPUs (Intel Xeon).", "r²SCAN DFPT electron–phonon coupling with its ground state, Boltzmann resistivity and Eliashberg equations (6 atoms, 486 k-points, 18-point q-mesh, 9,216-point fine k- and q-mesh): 13 min on 60 vCPUs (Intel Xeon).", "Together these used 13 vCPU-hours."]}}